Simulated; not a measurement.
{"formula": "Fr4VS4", "space_group": "P4_2/nmc", "property": "relaxed structure and formation energy", "method": {"name": "r²SCAN+rVV10", "program": "dft", "known_error": "On compounds with a large volume per atom in our tests, it missed measured formation enthalpies by 0.06 eV per atom and volumes by 1.7% on average."}, "notes": ["DFT took every step of the relaxation. No distortion of lower symmetry was looked for, except any that an order of spins or orbitals brings, so the crystal may be unstable against one.", "The values with spin–orbit coupling rest on a further run, with no atom moved and the spins started along c. All the others leave it out.", "The hull is built from a list of measured and predicted phases of these elements, in the same method. Most of those were relaxed by a learned potential and then loosely by DFT, which in a few left the potential's cell as it was.", "Our list of phases has no other structure of this formula, so none was compared.", "Nearly all the compounds of Fr from which the hull is built are copies of like elements' compounds, so a missing competing phase is likelier than usual.", "Francium has no stable isotope, so this crystal is radioactive.", "r²SCAN+rVV10 can choose the wrong magnetic order, or give one to a crystal that really has none."], "caution": "Some of these results are doubtful; see the notes after them.", "values": {"formation_energy_eV_per_atom": -1.325, "energy_above_hull_meV_per_atom": 0, "band_gap_eV": 0.27, "gap_is_direct": false, "least_direct_gap_eV": 0.44, "density_g_per_cm3": 5.27, "volume_Å3_per_atom": 37.5, "magnetic_order": "ferromagnetic", "kind_of_order_is_decided_in_this_method": false, "net_moment_μB_per_formula_unit": 1.0, "formation_energy_with_spin_orbit_eV_per_atom": -1.33, "band_gap_with_spin_orbit_eV": 0.27, "dimensions_of_bonding": 3, "is_polar": false, "nearest_neighbours_Å": {"V–S": 2.23, "Fr–S": 3.57}, "neighbours": {"Fr": "6 S at 3.57 to 3.89 Å and 1 V at 3.76 Å", "V": "4 S at 2.23 Å [VS₄ tetrahedron, angles 107 to 114°]", "S": "1 V at 2.23 Å and 6 Fr at 3.57 to 3.89 Å"}, "lowest_mixture_of_other_formulas": [{"formula": "Fr3VS4", "space_group": "Pnma", "share_of_atoms": 0.593, "formation_energy_eV_per_atom": -1.396, "structure_is_by_analogy": true}, {"formula": "Fr2S", "space_group": "Pnma", "share_of_atoms": 0.333, "formation_energy_eV_per_atom": -1.187, "structure_is_by_analogy": true}, {"formula": "VS", "space_group": "P6_3/mmc", "share_of_atoms": 0.074, "formation_energy_eV_per_atom": -1.338, "structure_is_from": "the Materials Project"}], "energy_above_that_mixture_meV_per_atom": -4}, "structure": {"origin_choice": 2, "cell": {"a": 9.643, "c": 7.259}, "sites": [["Fr", "8g", 0.25, 0.0339, 0.6059], ["V", "2a", 0.75, 0.25, 0.75], ["S", "8g", 0.25, 0.5559, 0.0836]], "relaxed_in": "r²SCAN+rVV10", "before_relaxation": {"source": "a guess, made by putting other elements into another crystal's structure, with its cell estimated from like compounds, by learned potentials and a fit to DFT's volumes", "space_group": "P4_2/nmc", "origin_choice": 2, "cell": {"a": 9.727, "c": 7.424}, "sites": [["Fr", "8g", 0.25, 0.0304, 0.6058], ["V", "2a", 0.75, 0.25, 0.75], ["S", "8g", 0.25, 0.5545, 0.0818]]}}, "notes_on_the_results": {"notes": ["The formation energy is relative to bcc Fr (a calculated form, as the solid has never been made), bcc V and orthorhombic S₈.", "The relaxed crystal is itself among the listed phases, one built by analogy with a form of Cs₄VS₄.", "The magnetic order is undecided, since the lowest states are too close to rank with confidence.", "The gap depends on the order: in r²SCAN+rVV10 and on the same k-points, another state, with opposed spins and no net moment, has a gap that is 0.18 eV wider.", "The band gap is indirect, from Γ to A. Both edges of the gap belong to the majority spin. The least direct gap within one spin lies at Γ.", "Calculated moments can open a gap as narrow as this crystal's in one that is really a metal, as r²SCAN's do in TaSe₂, though a real gap may also be wider."]}, "run_times": {"relaxation_and_ground_state": ["r²SCAN+rVV10 single point, 2 runs (18 atoms): 55 s (36 k-points, light settings) and 2.5 min (3×3×3 k-mesh, spin-polarised) on 4 vCPUs (Intel Xeon).", "r²SCAN+rVV10 single point, 6 runs (spin-polarised): from 26 s (18 atoms, 36 k-points, light settings) to 92 s (36 atoms, 16 k-points, light settings) on 16 vCPUs, summing to 5.8 min.", "r²SCAN+rVV10 relaxation, 4 runs (spin-polarised): from 96 s (18 atoms, 54 k-points, 2 steps) to 6.2 min (18 atoms, 36 k-points, 7 steps) on 16 vCPUs (Intel Xeon), summing to 14 min.", "r²SCAN+rVV10 single point with band energies, 4 runs (18 atoms, spin-polarised): from 63 s (16 k-points, bands at 14 k-points) to 86 s (64 k-points, bands at 6 k-points) on 16 vCPUs (Intel Xeon), summing to 5.0 min.", "r²SCAN+rVV10+SOC single point with band energies (18 atoms, 16 k-points, bands at 14 k-points): 8.8 min on 16 vCPUs (Intel Xeon).", "Together these used 9.3 vCPU-hours."]}}